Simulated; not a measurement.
{"material": "amorphous Al₆₅Na₃₅ oxide", "family": "silicate glasses and oxynitrides", "design": {"base": "Al", "second": "Na", "second_percent": 35, "third": null, "third_percent": 0, "fourth": null, "fourth_percent": 0, "nitrogen": 0}, "nominal_atomic_percent": {"Al": 30.23, "Na": 16.28, "O": 53.49}, "method": "One cell of this glass, which learned potentials quenched from the melt and DFT then relaxed. One cell's values scatter about the glass's. Springs kept the hot anions from pairing. So fast a quench leaves more disorder than a real glass has, and the composition may really crystallise or unmix. VASP then calculated the cells in r²SCAN+rVV10 at one k-point, without spin. A cell counts as relaxed if no force is over 0.15 eV/Å. A learned potential proposes how the ions follow a strain or a field, and directions in which it slides are pinned. That can leave one cell's modulus a fifth too high. The moduli are Voigt's averages, an upper bound. Neighbours are counted within 1.32 times the cation's usual distance to its three nearest anions, and their means are over the cations. The mean bond length averages each kind of bond's median. The formation energy is from the elements' crystals and molecules, whose runs had their own cutoff and k-meshes, with no correction. The electrons' responses are plain r²SCAN's. The spectrum is of independent electrons on a finer mesh, with the empty bands raised by HSE06's shift. Tauc's line is fitted where α is 30,000 to 200,000 per cm, and no gap is given where it ends well below the cells' lowest transitions. The index is at 633 nm, from ε∞ in a finite field, with that spectrum's dispersion.", "check_against_measurements": {"summary": "Against measurements on dense films and bulk glasses of oxides and oxynitrides, this method's mean error, and its root-mean-square error in a change, were: density 1% low and 5% (45 cases); Young's modulus 18% low and 21% (29 cases); index 1% high and 3% (34 cases); dielectric constant κ 3% low and 37% (76 cases); Tauc gap 13% low and 23% (31 cases, and 1 with no value). Over amorphous materials of all sorts, they were 1% high and 2% for 50 bond lengths, and 1% high and 13% for 53 coordination numbers. No formation energy or thermal conductivity was compared.", "properties": {"density": {"bar": "met", "least_change_taken_as_resolved": "12%"}, "Young's modulus": {"bar": "missed, with an error in a change of 21% (23% among films), against a bar of 11% and 64% for predicting no change", "least_change_taken_as_resolved": "26%"}, "refractive index": {"bar": "missed, with an error in a change of 4.1% among films, against a bar of 3.5% and 19% for predicting no change", "least_change_taken_as_resolved": "7%"}, "dielectric constant κ": {"bar": "missed, with an error in a change of 37% (45% among films), against a bar of 15% and 90% for predicting no change", "least_change_taken_as_resolved": "57%"}, "Tauc gap": {"bar": "missed, with an error in a change of 23%, against a bar of 9% and 39% for predicting no change", "least_change_taken_as_resolved": "26%"}, "mean bond length": {"bar": "missed, with an error in a change of 2.7% among films, against a bar of 2% and 22% for predicting no change", "least_change_taken_as_resolved": "4%"}, "mean coordination number": {"bar": "missed, with an error in a change of 13% (15% among films), against a bar of 10% and 69% for predicting no change", "least_change_taken_as_resolved": "17%"}}}, "atoms_in_the_cell": {"Al": 30, "Na": 16, "O": 53}, "density_g_per_cm3": 2.663, "youngs_modulus_gpa": 95.966, "mean_coordination": 4.5, "mean_bond_length_angstrom": 2.018, "formation_energy_ev_per_atom": -2.929, "static_dielectric_constant": 7.078, "refractive_index": 1.575, "tauc_gap_ev": 4.949, "bulk_modulus_gpa": 64.018, "shear_modulus_gpa": 38.381, "electronic_dielectric_constant": 2.441, "hse06_gap_between_levels_at_gamma_ev": 4.785, "failures": [], "structure_from_the_learned_potential": {"cubic_cell_side_angstrom": 10.792, "positions_angstrom": {"Al": [[3.525, 1.07, 5.712], [8.651, 1.396, 3.992], [8.892, 6.596, 9.076], [7.568, 9.497, 8.454], [0.914, 2.534, 10.15], [2.372, 8.961, 5.204], [7.156, 0.808, 1.61], [2.978, 6.492, 6.231], [8.923, 1.165, 9.738], [3.802, 2.036, 8.701], [5.438, 5.213, 1.884], [7.429, 8.807, 2.343], [2.06, 3.926, 4.571], [10.005, 3.782, 5.206], [10.035, 0.285, 1.477], [4.942, 8.165, 3.893], [5.542, 2.42, 3.78], [5.592, 5.324, 4.534], [8.475, 6.481, 4.323], [3.13, 8.372, 10.443], [5.113, 0.095, 10.509], [4.43, 3.682, 6.443], [8.02, 6.575, 1.105], [7.891, 9.241, 5.281], [9.594, 3.913, 8.422], [2.023, 9.258, 2.256], [3.282, 3.318, 1.65], [6.119, 8.132, 10.124], [1.305, 7.398, 8.1], [4.184, 0.271, 2.714]], "Na": [[6.527, 3.439, 10.291], [2.476, 6.467, 2.99], [3.922, 5.352, 9.546], [7.554, 4.061, 6.548], [6.139, 7.159, 6.961], [0.195, 3.422, 2.328], [1.628, 4.014, 7.619], [1.016, 0.902, 3.92], [10.703, 6.502, 5.95], [0.697, 5.961, 10.699], [2.023, 0.478, 0.298], [10.488, 8.849, 10.27], [10.193, 8.786, 3.493], [6.304, 0.915, 6.415], [2.465, 10.32, 8.127], [9.619, 0.943, 6.78]], "O": [[0.117, 3.97, 9.597], [4.185, 0.996, 7.317], [2.455, 0.204, 2.374], [2.51, 6.113, 7.934], [2.041, 1.84, 8.98], [1.915, 5.512, 5.26], [8.264, 5.042, 8.636], [5.07, 6.515, 3.203], [8.961, 10.371, 8.958], [4.233, 4.569, 0.833], [3.072, 2.849, 5.614], [4.49, 5.402, 5.946], [5.621, 10.766, 1.448], [0.607, 3.002, 4.549], [4.375, 2.104, 2.373], [4.009, 9.261, 2.996], [1.515, 8.522, 3.778], [1.849, 2.817, 0.771], [3.936, 7.938, 5.379], [3.629, 10.036, 10.371], [4.737, 0.821, 4.437], [2.283, 10.657, 5.61], [1.754, 8.475, 9.349], [8.418, 7.294, 2.69], [1.678, 7.998, 6.495], [4.572, 7.448, 9.938], [6.938, 5.271, 1.018], [2.548, 4.211, 2.96], [5.779, 3.069, 5.531], [9.625, 5.2, 4.24], [6.844, 7.986, 0.907], [9.877, 1.456, 2.732], [7.737, 1.525, 0.169], [9.32, 6.733, 10.79], [8.353, 10.233, 1.827], [2.384, 7.89, 1.152], [7.087, 9.539, 6.794], [10.267, 4.256, 6.856], [6.243, 9.839, 9.6], [8.783, 10.647, 4.815], [6.622, 8.892, 3.945], [8.897, 2.307, 8.45], [5.711, 4.134, 3.265], [0.319, 9.737, 1.549], [8.756, 2.563, 5.255], [7.084, 1.636, 3.163], [4.205, 3.651, 8.138], [4.89, 1.715, 10.002], [7.46, 7.735, 8.924], [8.981, 7.888, 5.239], [10.473, 1.203, 10.702], [7.04, 5.972, 5.178], [10.4, 7.049, 8.318]]}}, "structure_relaxed_by_dft": {"cubic_cell_side_angstrom": 10.809, "positions_angstrom": {"Al": [[3.531, 1.074, 5.716], [8.66, 1.411, 3.999], [8.908, 6.614, 9.087], [7.576, 9.516, 8.473], [0.909, 2.531, 10.163], [2.379, 8.971, 5.21], [7.163, 0.812, 1.615], [2.991, 6.497, 6.243], [8.929, 1.178, 9.754], [3.794, 2.032, 8.716], [5.451, 5.216, 1.894], [7.441, 8.823, 2.344], [2.067, 3.935, 4.566], [10.026, 3.791, 5.214], [10.045, 0.286, 1.482], [4.952, 8.179, 3.892], [5.554, 2.426, 3.79], [5.608, 5.335, 4.549], [8.495, 6.495, 4.331], [3.139, 8.383, 10.463], [5.117, 0.096, 10.53], [4.439, 3.685, 6.455], [8.034, 6.588, 1.108], [7.901, 9.257, 5.291], [9.611, 3.925, 8.434], [2.028, 9.278, 2.262], [3.287, 3.318, 1.649], [6.127, 8.149, 10.14], [1.308, 7.41, 8.112], [4.19, 0.275, 2.723]], "Na": [[6.502, 3.429, 10.341], [2.472, 6.48, 2.985], [3.939, 5.358, 9.555], [7.574, 4.06, 6.563], [6.162, 7.184, 6.969], [0.218, 3.404, 2.336], [1.63, 4.014, 7.626], [1.012, 0.89, 3.943], [10.736, 6.518, 5.946], [0.685, 5.968, 10.718], [2.021, 0.483, 0.299], [10.517, 8.861, 10.286], [10.205, 8.807, 3.487], [6.303, 0.901, 6.406], [2.504, 10.316, 8.13], [9.613, 0.945, 6.795]], "O": [[0.118, 3.971, 9.609], [4.193, 1.004, 7.324], [2.46, 0.209, 2.384], [2.506, 6.116, 7.941], [2.031, 1.826, 8.991], [1.934, 5.52, 5.259], [8.284, 5.061, 8.638], [5.087, 6.526, 3.209], [8.966, 10.4, 8.972], [4.252, 4.564, 0.838], [3.09, 2.857, 5.6], [4.507, 5.409, 5.964], [5.625, 10.788, 1.454], [0.615, 3.007, 4.566], [4.378, 2.111, 2.389], [4.02, 9.281, 3.001], [1.514, 8.54, 3.785], [1.861, 2.81, 0.759], [3.94, 7.938, 5.375], [3.633, 10.049, 10.398], [4.75, 0.824, 4.445], [2.299, 10.667, 5.618], [1.765, 8.479, 9.365], [8.43, 7.308, 2.697], [1.69, 8.012, 6.507], [4.578, 7.462, 9.949], [6.958, 5.272, 1.038], [2.533, 4.217, 2.945], [5.791, 3.07, 5.544], [9.647, 5.216, 4.254], [6.862, 8.003, 0.905], [9.89, 1.454, 2.742], [7.74, 1.526, 0.17], [9.333, 6.742, 10.804], [8.365, 10.252, 1.831], [2.392, 7.91, 1.159], [7.092, 9.537, 6.808], [10.288, 4.262, 6.867], [6.249, 9.859, 9.617], [8.772, 10.677, 4.826], [6.635, 8.899, 3.951], [8.912, 2.319, 8.462], [5.714, 4.143, 3.281], [0.322, 9.762, 1.554], [8.773, 2.575, 5.263], [7.094, 1.646, 3.166], [4.183, 3.648, 8.147], [4.878, 1.715, 10.024], [7.477, 7.755, 8.946], [8.999, 7.909, 5.239], [10.477, 1.212, 10.727], [7.058, 5.989, 5.187], [10.416, 7.071, 8.329]]}}, "run_times": ["melt and quench on the learned potential PET-MAD-S 1.6 (with VASP's single points, to correct its pressure), 6 runs (99 to 103 atoms): 2,953 to 6,642 s each on 4 vCPUs (AMD EPYC, Intel Xeon).", "r²SCAN+rVV10 relaxation in VASP, 6 runs (99 to 103 atoms): 349 to 811 s each on 16 vCPUs (AMD EPYC, Intel Xeon).", "r²SCAN response to a field in VASP, 4 runs (99 atoms): 494 to 1,934 s each on 16 vCPUs (AMD EPYC, Intel Xeon).", "r²SCAN+rVV10 force constants in VASP, 4 runs (99 atoms): 808 to 1,198 s each on 16 vCPUs (AMD EPYC, Intel Xeon).", "r²SCAN+rVV10 elastic constants in VASP, 6 runs (99 to 103 atoms): 1,316 to 1,659 s each on 16 vCPUs (AMD EPYC, Intel Xeon).", "HSE06 levels in VASP, 4 runs (99 atoms): 97 to 137 s each on 16 vCPUs (AMD EPYC, Intel Xeon).", "r²SCAN optical spectrum in VASP, 4 runs (99 atoms): 401 to 613 s each on 16 vCPUs (AMD EPYC, Intel Xeon)."]}